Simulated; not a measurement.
{"formula": "Ag3InGa2", "space_group": "Pmmn", "property": "Bader charges", "method": {"name": "r²SCAN, with Bader's analysis of the density", "program": "our DFT code", "known_error": "In our tests on over 100 crystals, our DFT code's and VASP's mean charges of an element differed by 0.01 e in the median, and by about 0.3 e at most, in perchlorates, where our DFT code's match a calculation with all the electrons."}, "notes": ["A Bader charge is not an oxidation state: in a salt it's usually smaller, and in an alloy it also counts how the atoms share the space.", "Our own script averages the atoms' charges, and gives any maximum of the density on a bond between two like atoms of a non-metal or metalloid to those atoms.", "Electrons between the atoms, as in an electride, count as an atom's unless the density has a maximum there."], "values": {"mean_charges_e": {"Ag": -0.17, "In": 0.34, "Ga": 0.09}, "mean_basin_volumes_Å3": {"Ag": 18.7, "In": 19.2, "Ga": 17.1}}, "structure": {"origin_choice": 2, "cell": {"a": 3.948, "b": 9.939, "c": 5.579}, "sites": [["Ag", "2a", 0.25, 0.25, 0.1341], ["Ag", "4e", 0.25, 0.5788, 0.127], ["In", "2a", 0.25, 0.25, 0.6324], ["Ga", "4e", 0.25, 0.5768, 0.6362]], "relaxed_in": "r²SCAN", "starting_structure": "a calculated one from the Alexandria database"}, "ground_state": {"method": "r²SCAN", "program": "our DFT code", "energy_above_hull_meV_per_atom": 62, "magnetic_order": "none"}, "run_times": {"this_property": ["Our DFT code, r²SCAN single point with Bader charges (12 atoms, 392 k-points): 66 s on 4 vCPUs (Intel Xeon)."]}}